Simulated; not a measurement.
{"formula": "Sc3MgO", "space_group": "Pm-3m", "property": "surface energy and work function", "of": {"face": "(1 1 1)", "termination": "half a plane of O, with Sc3Mg at 1.29 Å beneath it as cut"}, "method": {"name": "r²SCAN on a slab", "program": "dft", "known_error": "In our r²SCAN tests, work functions were 0.2 eV too low on average and up to 0.7 (37 faces of 16 crystals), and five elements' mean surface energies within 21% of measurement; compounds' are untested."}, "notes": ["The surface stress is rough: in our test on one face of a metal, it went from 0.8 to 1.9 N/m with the mesh and the thickness.", "The cut leaves half of one plane on each side, and a face that ends in a whole plane can have very different values.", "The cut breaks 17.3 Sc–Mg (3.17 Å), 17.3 Sc–Sc (3.17 Å) and 8.6 Sc–O (2.24 Å) bonds per nm², for the two new faces together.", "The slab is bare and stoichiometric. A learned potential (PET-OMat) chose its cut and starting positions, from which r²SCAN relaxed it. A reconstruction may have been missed, and no other thickness was tried."], "structure": {"cell": {"a": 4.479}, "sites": [["Sc", "3c", 0, 0.5, 0.5], ["Mg", "1a", 0, 0, 0], ["O", "1b", 0.5, 0.5, 0.5]], "relaxed_in": "r²SCAN", "starting_structure": "a calculated one, made by putting other elements into a structure from the Materials Project or the Crystallography Open Database and relaxing it with the learned potential PET-OMat", "slab": {"atoms": 60, "thickness_A": 15.5, "surface_cell": {"a": 6.33, "b": 10.97, "gamma": 90.0}}}, "values": {"surface_energy_J_per_m2": 1.35, "work_function_eV": 4.06, "tensile_surface_stress_averaged_over_directions_N_per_m": -0.1, "outer_atoms_move_out_from_slab_middle_A": {"O": -0.51}}, "ground_state": {"method": "r²SCAN", "program": "dft", "energy_above_hull_meV_per_atom": 0, "magnetic_order": "none"}, "notes_on_the_results": {"notes": ["Another cut of this face gives 1.35 J/m², as the mean of its two sides."]}, "run_times": {"this_property": ["The learned potential PET-OMat, first guess at the structure, which DFT may not use (5 atoms): 7 s on 4 vCPUs (AMD EPYC).", "The learned potential PET-OMat, screening and relaxations of candidate slabs, 3 runs (at most 112 atoms): from 41 s (1 face) to 97 s (7 faces) on 16 vCPUs (AMD EPYC), summing to 3.1 min.", "r²SCAN relaxation in a fixed cell, 2 runs (cell with vacuum): 59 s (15 atoms, 81 k-points, 5 steps) and 1.9 min (30 atoms, 36 k-points, 4 steps) on 4 vCPUs (Intel Xeon).", "r²SCAN relaxation in a fixed cell, 3 runs (cell with vacuum): from 36 s (25 atoms, 54 k-points, 4 steps) to 1.8 min (60 atoms, 24 k-points, 6 steps) on 16 vCPUs (AMD EPYC), summing to 3.0 min.", "r²SCAN single point, 5 runs: from 7 s (5 atoms, 2,535 k-points) to 2.2 min (30 atoms, 81 k-points, cell with vacuum) on 4 vCPUs, summing to 4.1 min.", "r²SCAN single point, 5 runs: from 17 s (10 atoms, 1,323 k-points) to 73 s (60 atoms, 45 k-points, cell with vacuum) on 16 vCPUs (AMD EPYC), summing to 3.1 min.", "Together these used 3.0 vCPU-hours.", "These runs were for 5 cuts of its faces together."]}}